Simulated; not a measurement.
{"formula": "Cu2ZnSiS4", "space_group": "Pc", "property": "surface energy and band edges", "of": {"face": "(1 0 0)", "terminations": ["half a plane of Cu, with S at 0.74 Å beneath it as cut", "half a plane of Cu, with S at 0.65 Å and Zn at 1.19 Å beneath it as cut"]}, "method": {"name": "r²SCAN on a slab", "program": "dft"}, "notes": ["The cut leaves half of one plane on each side, and a face that ends in a whole plane can have very different values.", "The cut breaks 9.8 Cu–S (2.28 to 2.33 Å) and 3.3 Zn–S (2.32 Å) bonds per nm², for the two new faces together.", "The slab's two sides differ, so its energy and stress are their means, and any pair of numbers is in the order of the terminations.", "The slab is bare and stoichiometric. A learned potential (PET-OMat) chose its cut.", "The remaining notes are on the crystal's structure and ground state.", "r²SCAN puts Cu's and Ag's filled d levels too high, so such a compound's gap is typically 0.6 to 1.1 eV too narrow, and can close."], "caution": "Some of these results are doubtful; see the notes after them.", "structure": {"cell": {"a": 6.112, "b": 6.368, "c": 9.575, "beta": 129.64}, "sites": [["Cu", "2a", 0, 0.1542, 0], ["Cu", "2a", 0.2458, 0.329, 0.7508], ["Zn", "2a", 0.747, 0.3254, 0.2467], ["Si", "2a", 0.5033, 0.1732, 0.499], ["S", "2a", 0.1566, 0.175, 0.5034], ["S", "2a", 0.3762, 0.3297, 0.2586], ["S", "2a", 0.6209, 0.1424, 0.9947], ["S", "2a", 0.8625, 0.3263, 0.7397]], "relaxed_in": "r²SCAN", "starting_structure": "a calculated one from the Materials Project", "slab": {"atoms": 80, "thickness_A": 23.5, "surface_cell": {"a": 6.37, "b": 9.57, "gamma": 90.0}}}, "values": {"mean_surface_energy_J_per_m2": null, "ionisation_energy_eV": null, "electron_affinity_eV": null}, "ground_state": {"method": "r²SCAN", "program": "dft", "energy_above_hull_meV_per_atom": 0, "magnetic_order": "none"}, "notes_on_the_results": {"notes": ["As cut, the slab has an electric field inside, from a polar cut or from charge that passes between its sides, and it wasn't relaxed. Another termination of this face needn't have one. Such a field tilts a slab's levels, and makes its energy depend on its thickness. So its figures are unreliable, and none is given as a value."], "on_the_method": {"known_error": "None applies, since it gives no value."}}, "run_times": {"this_property": ["The learned potential PET-OMat, first guess at the structure, which DFT may not use (16 atoms): 9 s on 4 vCPUs (AMD EPYC).", "The learned potential PET-OMat, screening and relaxations of candidate slabs, 5 runs (at most 128 atoms): from 43 s (1 face) to 6.3 min (16 faces) on 16 vCPUs (AMD EPYC), summing to 11 min.", "r²SCAN relaxation in a fixed cell (32 atoms, 9 k-points, cell with vacuum, 5 steps): 57 s on 4 vCPUs (Intel Xeon 6975P-C).", "r²SCAN relaxation in a fixed cell (48 atoms, 9 k-points, cell with vacuum, 4 steps): 41 s on 16 vCPUs (Intel Xeon).", "r²SCAN single point, 7 runs: from 22 s (32 atoms, 4 k-points, cell with vacuum) to 39 s (32 atoms, 12 k-points, cell with vacuum) on 4 vCPUs, summing to 3.1 min.", "r²SCAN single point, 17 runs: from 28 s (48 atoms, 16 k-points, cell with vacuum) to 11 min (144 atoms, 27 k-points, cell with vacuum) on 16 vCPUs (AMD EPYC), summing to 46 min.", "r²SCAN single point with band energies (48 atoms, 12 k-points, bands at 20 k-points, cell with vacuum): 66 s on 16 vCPUs (AMD EPYC).", "r²SCAN single point with band energies (16 atoms, 36 k-points, bands at 1 k-point): 15 s on 4 vCPUs (AMD EPYC).", "HSE06 single point with band energies (16 atoms, 36 k-points, bands at 3 k-points): 45 s on 16 vCPUs (AMD EPYC).", "HSE06 single point (32 atoms, 4 k-points, cell with vacuum): 4.2 min on 16 vCPUs (AMD EPYC).", "Together these used 17 vCPU-hours.", "These runs were for 7 cuts of its faces together."]}}